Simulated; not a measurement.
{"stack_from_the_bottom_up": "W(110) | VSi2(0001)", "subject": "The electrical resistance and the adhesion of a clean, sharp join of two conductors, as at the floor of a via in a chip's wiring.", "series": ["Sharp joins with W(110) (what changes is the other conductor, and with it the match of the lattices)", "Sharp joins with VSi2(0001) (what changes is the other conductor, and with it the match of the lattices)"], "method": {"structure": "Plane-wave PAW r²SCAN in our DFT code, at 0 K, with a smooth cutoff centred on 450 eV and no spin–orbit coupling. The slab has 110 atoms and 71 Å², with vacuum beyond it and a dipole correction. Its crystals share one plane lattice, at which each bulk was relaxed along the normal. Each lead's outer planes keep that bulk's spacing, and the upper ones move as one block. The rest was relaxed with 12 k-points in the plane and 0.2 eV of Gaussian smearing, with spin. The candidate forms were ranked without spin, and only the lowest few were tried with it.", "search": "The learned potentials PET-MAD-XS and PET-MAD proposed forms, in 360 relaxations and short anneals. Those varied each crystal's translation and twin, and the number of each lead's atoms at its face (by whole formula units), which come from or go to its bulk. 2 of 2 independent searches ended within 0.01 J/m² of PET-MAD's lowest. r²SCAN relaxed 1 form, and the lowest that kept both leads' crystals whole is given. The faces, their terminations and orientation, and the repeat were chosen, and not searched. The interfaces were kept sharp, so mixing and reaction weren't tried.", "resistance": "Landauer transmission at zero bias between two semi-infinite perfect crystals, from plane-wave PAW DFT in our DFT code, in r²SCAN, PBEsol, LAK (the meta-GGA of Lebeda, Aschebrock and Kümmel) and PBEsol+SOC (with spin–orbit coupling), all on one structure. The junction's potential comes from a slab of 268 atoms, with about 15 Å or more of each crystal, k-points that span 38 Å or more, a Gaussian smearing of 0.1 eV and no search for lower electronic states. Each crystal's potential comes from a bulk run of its own. The plane waves fade out smoothly around 390 eV in r²SCAN, 360 eV in PBEsol, 570 eV in LAK and 360 eV in PBEsol+SOC. The conductance per area, G, is averaged over the electrons' energies at 300 K, with the atoms at rest, and is summed over 62 inequivalent k-points in r²SCAN, on a fixed mesh of 20×6. With G₁ and G₂ the perfect crystals' ballistic conductances, the specific resistance is 1/G − (1/G₁ + 1/G₂)/2, a formula that takes the arriving electrons' directions to be randomised. 1 fΩ m² is 10⁻¹⁵ Ω m².", "adhesion": "The work of adhesion parts two materials. A bare lead is left with a perfect, pure face, for which any atoms come from or go to its bulk. Each half keeps the stack's plane lattice, and was shaken and relaxed by r²SCAN, with no search for reconstructions. The energies are single points with 26 k-points and 0.15 eV of smearing, extrapolated to none, each with a search for lower electronic states, which tries other magnetic orders in r²SCAN only. PBEsol and RPBE use r²SCAN's structures, scaled evenly to their own mean volume of the two leads."}, "checks_and_errors": {"resistance": "This method missed its lab check. On sharp joins of 27 pairs of elemental metals, the main method differed from the resistances measured in cold, mostly sputtered multilayers by a factor of 1.8 on average, with 16 too high, and several off by over threefold. A magnet counted by a quarter of the sum of its two spins' resistances. Without the 4 pairs that mix most in those samples the mean factor was 1.6. Where two pairs' measurements differ by over 75%, it ordered them rightly 83% of the time. Through a layer of h-BN it was many orders of magnitude under the one measurement, whose transferred sheet may not have been in clean contact. We found no usable measurement for a conducting liner, a residue or a compound's join. As a second code, SIESTA with TBtrans repeated 88 of our smaller junctions in PBEsol, on the same structures and by the same formula. Of those, 53 had a liner or residue, and 81 were drawn at random. It gave no result on 2 more. It hadn't finished 2 more. Our DFT code's whole resistance differed from SIESTA's by a median 1.9%, and by at most 17%.", "adhesion": "Works of adhesion missed our lab check, on 12 similar pairs, nearly all with Cu. Clean cells at 0 K differed from the measurements, most of which were made hot, by 99% of their size on average (10 too high).", "our_tests_of_these_stacks": "In 12 stacks, longer leads with refined k-points moved the resistance by under 4%, but by 9% through graphene. In eight, denser k-points moved the work by under 1%. Relaxing 4 Å more of each lead moved the work by up to 3%, and the resistance by up to 4% in six joins and by 5, 9 and 21% through three crystalline films. In 12 joins drawn at random, a search of twice the effort from another seed found a form over 0.01 J/m² lower once, by 0.02 J/m². Another orientation can change both values far more. ", "limits": "A real join is often rough, mixed or contaminated. A small repeat has no widely spaced misfit dislocations, and fixes the crystals' orientation and strain."}, "layers_in_r²SCAN": {"lower W": {"crystal": "bcc", "surface_cells": 10, "principal_strains_in_the_plane_percent": [0.5, -0.5], "strain_along_the_normal_percent": 0.0}, "upper VSi2": {"crystal": "C40", "surface_cells": 4, "principal_strains_in_the_plane_percent": [0.5, -0.5], "strain_along_the_normal_percent": 0.0, "least_angle_between_its_closest_rows_and_those_of_the_crystal_below_deg": 4}, "atoms_added_to_the_lower_and_the_upper_lead's_perfect_face": [0, 0]}, "resistance": {"by_method": {"r²SCAN": {"specific_resistance_fOhm_m2": 3.44, "conductance_per_fOhm_m2": 0.1887, "perfect_crystal's_ballistic_conductance_per_fOhm_m2": {"lower W": 0.801, "upper VSi2": 0.404}, "percent_of_channels_reflected": {"lower W": 76.4, "upper VSi2": 53.4}, "percent_that_must_reflect_for_want_of_a_channel_at_the_same_wavevector_of_this_cell": {"lower W": 52.0, "upper VSi2": 6.0}, "change_in_the_resistance_on_every_other_k_point_percent": -2.8}, "PBEsol": {"specific_resistance_fOhm_m2": 3.13, "conductance_per_fOhm_m2": 0.2066, "perfect_crystal's_ballistic_conductance_per_fOhm_m2": {"lower W": 0.888, "upper VSi2": 0.436}, "percent_of_channels_reflected": {"lower W": 76.7, "upper VSi2": 52.7}, "percent_that_must_reflect_for_want_of_a_channel_at_the_same_wavevector_of_this_cell": {"lower W": 53.0, "upper VSi2": 4.0}, "change_in_the_resistance_on_every_other_k_point_percent": 1.0}, "LAK": {"specific_resistance_fOhm_m2": 3.96, "conductance_per_fOhm_m2": 0.1677, "perfect_crystal's_ballistic_conductance_per_fOhm_m2": {"lower W": 0.695, "upper VSi2": 0.39}, "percent_of_channels_reflected": {"lower W": 75.9, "upper VSi2": 57.0}, "percent_that_must_reflect_for_want_of_a_channel_at_the_same_wavevector_of_this_cell": {"lower W": 49.0, "upper VSi2": 9.0}, "change_in_the_resistance_on_every_other_k_point_percent": -2.1}, "PBEsol+SOC": {"specific_resistance_fOhm_m2": 3.49, "conductance_per_fOhm_m2": 0.1886, "perfect_crystal's_ballistic_conductance_per_fOhm_m2": {"lower W": 0.747, "upper VSi2": 0.437}, "percent_of_channels_reflected": {"lower W": 74.8, "upper VSi2": 56.9}, "percent_that_must_reflect_for_want_of_a_channel_at_the_same_wavevector_of_this_cell": {"lower W": 49.0, "upper VSi2": 13.0}, "change_in_the_resistance_on_every_other_k_point_percent": 0.6}}, "range_across_methods_as_percent_of_their_mean": 23.7, "what_it_adds_to_a_via_of_10_by_10_nm_in_r²SCAN_ohm": 34.4, "specific_resistance_if_the_join_scattered_every_electron_at_random_from_r²SCAN's_leads_fOhm_m2": 1.86}, "adhesion": {"lower W | upper VSi2": {"work_of_adhesion_J_m2": {"r²SCAN": 4.51, "PBEsol": 4.91, "RPBE": 4.03}, "work_functions_of_the_parted_faces_in_r²SCAN_eV": {"lower half": 4.83, "upper half": 4.03}}}, "with_copper_for_comparison": {"Cu(111) | W(110)": {"specific_resistance_fOhm_m2": {"r²SCAN": 3.02, "PBEsol": 2.52, "LAK": 4.1, "PBEsol+SOC": 2.96}, "work_of_adhesion_J_m2": {"r²SCAN": 3.84, "PBEsol": 4.06, "RPBE": 3.1}}, "Cu(111) | VSi2(0001)": {"specific_resistance_fOhm_m2": {"r²SCAN": 3.02, "PBEsol": 3.02, "LAK": 2.98}, "work_of_adhesion_J_m2": {"r²SCAN": 2.7, "PBEsol": 3.13, "RPBE": 2.16}, "notes": ["These resistances are without spin. "]}}, "bonds_and_charges_in_r²SCAN": {"lower W | upper VSi2": {"spacing_of_the_two_first_layers_A": 2.23, "their_ranges_of_heights_A": [0.13, 0.19], "pairs_of_the_two_materials": {"W-Si": {"shortest_A": 2.55, "within_3.07_A": {"per_nm2": 28.2, "mean_A": 2.69}}, "W-V": {"shortest_A": 2.64, "within_3.48_A": {"per_nm2": 16.9, "mean_A": 2.86}}}, "atoms_at_the_interface": {"lower W": {"W": {"atoms": 10, "mean_bader_charge_e": 0.03, "mean_hirshfeld_moment_muB": 0.0}}, "upper VSi2": {"V": {"atoms": 4, "mean_bader_charge_e": 0.83, "mean_hirshfeld_moment_muB": 0.06}, "Si": {"atoms": 8, "mean_bader_charge_e": -0.47, "mean_hirshfeld_moment_muB": 0.0}}}}, "the leads' deeper relaxed planes": {"lower W": {"W": {"atoms": 20, "mean_bader_charge_e": 0.01, "mean_hirshfeld_moment_muB": 0.0}}, "upper VSi2": {"V": {"atoms": 8, "mean_bader_charge_e": 0.88, "mean_hirshfeld_moment_muB": 0.11}, "Si": {"atoms": 16, "mean_bader_charge_e": -0.43, "mean_hirshfeld_moment_muB": 0.0}}}, "net_bader_charge_e_per_nm2": {"lower W": 0.6, "upper VSi2": -0.6}}, "notes": ["r²SCAN found moments of up to 1.6 μB in the stack and 1.6 μB in the upper half, counting the slab's far faces.", "PBEsol found moments of up to 1.0 μB in the stack and 1.0 μB in the upper half, counting the slab's far faces.", "RPBE found moments of up to 1.3 μB in the stack and 1.3 μB in the upper half, counting the slab's far faces."], "structure": {"about": "The relaxed slab. Its first 20 atoms and its next 24 are perfect crystal, which the lower and the upper lead continue.", "cell_A": [[4.5057, 0.0, 0.0], [0.0, 15.7683, 0.0], [0.0, 0.0, 33.0]], "atoms_A": [["W", 0.0, 9.461, 8.74], ["W", 2.253, 7.884, 8.74], ["W", 0.0, 6.307, 8.74], ["W", 2.253, 4.73, 8.74], ["W", 0.0, 3.154, 8.74], ["W", 2.253, 1.577, 8.74], ["W", 0.0, 0.0, 8.74], ["W", 2.253, 14.191, 8.74], ["W", 0.0, 12.615, 8.74], ["W", 2.253, 11.038, 8.74], ["W", 0.0, 7.884, 6.5], ["W", 2.253, 6.307, 6.5], ["W", 0.0, 4.73, 6.5], ["W", 2.253, 3.154, 6.5], ["W", 0.0, 1.577, 6.5], ["W", 2.253, 0.0, 6.5], ["W", 0.0, 14.191, 6.5], ["W", 2.253, 12.615, 6.5], ["W", 0.0, 11.038, 6.5], ["W", 2.253, 9.461, 6.5], ["V", 3.382, 5.921, 24.044], ["V", 1.129, 1.979, 24.044], ["V", 3.382, 13.805, 24.044], ["V", 1.129, 9.863, 24.044], ["Si", 3.382, 3.259, 24.044], ["Si", 1.129, 15.085, 24.044], ["Si", 3.382, 11.143, 24.044], ["Si", 1.129, 7.201, 24.044], ["Si", 1.129, 4.641, 24.044], ["Si", 3.382, 0.699, 24.044], ["Si", 1.129, 12.525, 24.044], ["Si", 3.382, 8.583, 24.044], ["V", 0.003, 3.95, 26.155], ["V", 2.256, 0.008, 26.155], ["V", 0.003, 11.834, 26.155], ["V", 2.256, 7.892, 26.155], ["Si", 2.282, 2.621, 26.155], ["Si", 0.029, 14.447, 26.155], ["Si", 2.282, 10.505, 26.155], ["Si", 0.029, 6.563, 26.155], ["Si", 2.23, 5.278, 26.155], ["Si", 4.483, 1.336, 26.155], ["Si", 2.23, 13.163, 26.155], ["Si", 4.483, 9.22, 26.155], ["W", 0.046, 14.17, 15.493], ["W", 2.36, 12.575, 15.452], ["W", 0.089, 11.019, 15.398], ["W", 2.283, 9.45, 15.439], ["W", -0.001, 7.885, 15.527], ["W", 2.221, 6.317, 15.443], ["W", 4.416, 4.75, 15.4], ["W", 2.147, 3.193, 15.449], ["W", 4.461, 1.599, 15.491], ["W", 2.255, 0.0, 15.516], ["W", 0.038, 12.621, 13.21], ["W", 2.288, 11.04, 13.198], ["W", 0.03, 9.456, 13.204], ["W", 2.252, 7.884, 13.218], ["W", 4.475, 6.312, 13.205], ["W", 2.217, 4.728, 13.198], ["W", 4.468, 3.148, 13.21], ["W", 2.223, 1.576, 13.236], ["W", 0.001, 0.0, 13.237], ["W", 2.283, 14.192, 13.237], ["W", 0.018, 11.04, 10.982], ["W", 2.264, 9.461, 10.979], ["W", 0.0, 7.884, 10.979], ["W", 2.242, 6.307, 10.979], ["W", 4.488, 4.728, 10.982], ["W", 2.234, 3.15, 10.986], ["W", 4.494, 1.572, 10.992], ["W", 2.253, 0.0, 10.989], ["W", 0.012, 14.196, 10.992], ["W", 2.271, 12.618, 10.986], ["V", 3.478, 5.893, 17.739], ["V", 1.227, 1.931, 17.789], ["V", 3.283, 13.852, 17.791], ["V", 1.035, 9.891, 17.738], ["Si", 3.554, 3.238, 17.608], ["Si", 1.089, 15.159, 17.732], ["Si", 3.248, 11.191, 17.603], ["Si", 1.187, 7.224, 17.689], ["Si", 1.266, 4.59, 17.601], ["Si", 3.419, 0.622, 17.732], ["Si", 0.956, 12.543, 17.61], ["Si", 3.327, 8.563, 17.689], ["V", 0.05, 3.941, 19.791], ["V", 2.255, 0.007, 19.858], ["V", 4.461, 11.842, 19.792], ["V", 2.256, 7.892, 19.814], ["Si", 2.342, 2.63, 19.818], ["Si", 4.497, 14.439, 19.852], ["Si", 2.252, 10.516, 19.801], ["Si", 0.07, 6.559, 19.814], ["Si", 2.26, 5.267, 19.801], ["Si", 0.013, 1.344, 19.851], ["Si", 2.169, 13.153, 19.819], ["Si", 4.442, 9.224, 19.814], ["V", 2.268, 3.958, 21.935], ["V", 0.003, 0.008, 21.94], ["V", 2.243, 11.825, 21.936], ["V", 0.003, 7.892, 21.928], ["Si", 0.031, 5.278, 21.924], ["Si", 2.284, 1.349, 21.936], ["Si", 0.013, 13.145, 21.93], ["Si", 2.274, 9.222, 21.923], ["Si", 4.498, 2.639, 21.93], ["Si", 2.227, 14.434, 21.936], ["Si", 4.48, 10.505, 21.924], ["Si", 2.237, 6.561, 21.922]]}, "run_times": ["r²SCAN relaxation of a bulk crystal, in our DFT code (1 atoms): 5 s on 8 vCPUs (AMD EPYC).", "r²SCAN relaxation of a bulk crystal, in our DFT code (9 atoms): 10 s on 16 vCPUs (AMD EPYC).", "r²SCAN relaxation of the bulk crystals on their common plane lattice, in our DFT code (9 atoms): 44 s on 16 vCPUs (Intel Xeon 6975P-C).", "search for the stack's forms with the learned potentials PET-MAD-XS and PET-MAD, 2 runs (110 atoms): 648 to 655 s each on 16 vCPUs (AMD EPYC).", "r²SCAN relaxation of the stack, in our DFT code (110 atoms): 1,274 s on 16 vCPUs (Intel Xeon).", "r²SCAN single point, in our DFT code, 2 runs (110 atoms): 1,606 to 2,274 s each on 32 vCPUs (AMD EPYC, Intel Xeon).", "r²SCAN relaxation of the stack, in our DFT code (110 atoms): 238 s on 32 vCPUs (AMD EPYC).", "r²SCAN relaxation of one of the parted halves, in our DFT code, 3 runs (50 to 60 atoms): 54 to 104 s each on 16 vCPUs (AMD EPYC, Intel Xeon).", "r²SCAN single point, in our DFT code, 3 runs (50 to 60 atoms): 484 to 1,089 s each on 16 vCPUs (AMD EPYC).", "PBEsol relaxation of a bulk crystal, in our DFT code (1 atoms): 4 s on 8 vCPUs (AMD EPYC).", "PBEsol relaxation of a bulk crystal, in our DFT code (9 atoms): 39 s on 16 vCPUs (Intel Xeon).", "PBEsol single point, in our DFT code, 2 runs (50 to 60 atoms): 117 to 280 s each on 16 vCPUs (AMD EPYC).", "RPBE relaxation of a bulk crystal, in our DFT code (1 atoms): 5 s on 8 vCPUs (AMD EPYC).", "RPBE relaxation of a bulk crystal, in our DFT code (9 atoms): 12 s on 16 vCPUs (AMD EPYC).", "RPBE single point, in our DFT code, 2 runs (50 to 60 atoms): 157 to 344 s each on 16 vCPUs (AMD EPYC, Intel Xeon).", "PBEsol single point, in our DFT code (110 atoms): 309 s on 32 vCPUs (Intel Xeon).", "RPBE single point, in our DFT code (110 atoms): 247 s on 32 vCPUs (Intel Xeon).", "r²SCAN transmission in our DFT code (268 atoms): 2,957 s on 32 vCPUs (AMD EPYC 9755).", "PBEsol transmission in our DFT code (268 atoms): 2,768 s on 32 vCPUs (Intel Xeon).", "LAK transmission in our DFT code, in which at least one calculation stopped for want of memory (268 atoms): 980 s on 32 vCPUs (Intel Xeon).", "LAK transmission in our DFT code (268 atoms): 1,666 s on 32 vCPUs (AMD EPYC).", "PBEsol+SOC transmission in our DFT code (268 atoms): 625 s on one H100."]}